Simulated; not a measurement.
{"formula": "Na2PdP", "space_group": "Cmcm", "property": "magnetic ground state among collinear orders", "method": {"name": "r²SCAN", "program": "dft", "known_error": "On metals with no moment on V to Ni or in an f shell in our tests, it told rightly whether a magnet has a net moment or is an antiferromagnet in 4 of 7, gave moments to 7 of 18 that have no magnetic order, and made weak magnets' moments several times too large. Its competing phases and elements may have used any of our builds. Put on one zero, their energies agreed within 0.13 meV per atom in nine of ten, but about one magnetic run in fifty ended in another state."}, "notes": ["The moments are spins alone, and a site's is that within a sphere whose radius is about 0.4 of its atom's shortest bond."], "caution": "Some of these results are doubtful; see the notes after them.", "values": {"magnetic_order": "ferromagnetic", "kind_of_order_is_decided_in_this_method": false, "net_moment_μB_per_formula_unit": 0.38, "magnetisation_T": 0.054, "site_moments_μB": {"Pd": 0.12, "P": 0.11}, "spin_polarisation_at_fermi_level_percent": -21, "list_of_orders": [{"order": "parallel spins", "energy_meV_per_magnetic_atom": 0}, {"order": "no moments", "energy_meV_per_magnetic_atom": 6.9}]}, "structure": {"cell": {"a": 8.623, "b": 6.854, "c": 5.48}, "sites": [["Na", "8g", 0.1759, 0.3521, 0.25], ["Pd", "4a", 0, 0, 0], ["P", "4c", 0, 0.727, 0.25]], "relaxed_in": "r²SCAN", "starting_structure": "a calculated one from the Open Quantum Materials Database"}, "ground_state": {"method": "r²SCAN", "program": "dft", "energy_above_hull_meV_per_atom": 31}, "notes_on_the_results": {"notes": ["By their coarse meshes of k-points, the list's energies can be several meV off.", "The polarisation is averaged over about 0.1 eV, and is negative since it favours the minority spin.", "The magnetic order is undecided, since the lowest states are too close to rank with confidence. One of them has no moments, and the values are for another. DFT often gives a metal weak moments that the real one lacks, so this one's may not be real.", "This is the lowest state found from seven collinear starts. The list's distances and energies, per Pd, are from rougher runs with fewer k-points, on the structure relaxed from parallel spins. With the two compared states relaxed and with the full k-points, the best other state lies 3.2 meV per Pd higher."]}}